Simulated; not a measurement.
{"molecule": "SiCl3(SH)", "what": "The cross section and rate for the ionisation of trichloro(sulfanyl)silane by electrons, with its polarisability, in the gas", "formula": "HCl3SSi", "ligands": {"SH": "sulfanyl"}, "about": "Each species is calculated as one molecule in vacuum, in its lowest form found. Molecules are chosen to fill series, and some have never been made.", "series": ["The ions of Si(SH)X3, in the gas", "The ions of SiCl3X, in the gas", "The ions of SiClₙ(SH), in the gas", "The ions of SiCl₄₋ₙ(SH)ₙ, in the gas"], "method": {"structure": "The lowest form found of the neutral, a singlet, from starts that the learned potential OrbMol-v2 proposed. It was relaxed in ωB97X-D3(BJ), in PySCF.", "cross_section": "The binary-encounter-Bethe (BEB) model of Kim and Rudd (Phys. Rev. A 50, 3954), a formula with no fitted constant, on the binding and kinetic energies of Hartree–Fock orbitals from PySCF 2.15.1. Those are in def2-TZVP. The level with the largest share (95%) of the orbital that ωB97X-D3(BJ)'s ion lacks is moved to ωB97M-V's vertical ionisation energy, as is any that lies above that, and the others keep Hartree–Fock's energies, which are often too deep. The rates depend strongly on those levels, so they're rougher than the peak. It's the total over all the ions that a collision gives, but leaves out excitation followed by autoionisation. Orbitals of like energies are listed together. Atoms beyond Ne have that basis uncontracted, and SBKJC core potentials, after Huo and Kim (Chem. Phys. Lett. 319, 576). Ionisation from those cores is left out.", "on_G₀W₀'s_levels": "The same sum, on ωB97X-D3(BJ)'s orbitals in that basis, with their binding energies from PySCF's G₀W₀ (density-fitted, by analytic continuation), and with no level moved. Each estimates a band of the photoelectron spectrum, without spin–orbit coupling, though beyond about 20 eV a real band often breaks up into satellites. Levels that DFT puts deeper than 40 eV only keep DFT's energies, and are marked so. A level's make-up is Löwdin's, in the free atoms' orbitals.", "dipole_and_polarisability": "ωB97M-V without its VV10 term, in PySCF, with all electrons in x2c-TZVPPall and diffuse functions. The polarisability is the electronic part alone, from the dipole in small static fields."}, "checks_against_measurements": ["On 13 measured peak cross sections of main-group molecules (etchants, CO2 and halides of Si, Ga, Ge and Sn), BEB on Hartree–Fock's levels is off by a mean of 1.54 Å² (20.6%), and it misses the limits that were set beforehand (20% in values, 50% in their differences, and 85% of those with the right sign). Its mean signed error is -9.8%, and its largest is 3.71 Å². Its differences between related molecules are 38% off, and 10 of the 11 that are clearly not zero have the right sign. On those 13, BEB on G₀W₀'s levels is off by 22.7%, and misses the limits too. On 7 more (alcohols, oxides of nitrogen and C2H2), which are too few to judge, the two are off by 12.5% and 20.6%, or 16.1% and 19.5% with a rough value for SiMe4.", "The rates, and the cross sections away from the peak, aren't checked.", "On 240 measured photoelectron bands up to 20 eV, of 50 small closed-shell molecules with no metal (matched in order), G₀W₀ is off by a mean of 0.24 eV (1.6%) and at most 1.0 eV, which passes the limit of 3% that was set beforehand. On 58 measured first bands of closed shells, many with heavy atoms, G₀W₀ is off by a mean of 0.15 eV (1.3%) and at most 0.5 eV, which passes the limit of 3% that was set beforehand. Radicals' aren't checked.", "On 16 measured polarisabilities (of hydrides, halides, three metallocenes and OsO4), ωB97M-V is off by a mean of 0.31 Å³ (3.6%), which passes the limit of 6% that was set beforehand, as do its trends. It had no case like this one, so this counts as unchecked."], "vertical_ionisation_energy_eV": {"ωB97M-V": 10.47, "PBE0-D3(BJ)": 10.28, "r²SCAN-D4": 10.12, "B2GP-PLYP-D3(BJ)": 10.42, "CCSD(T)": 10.54}, "Hartree–Fock_orbitals_[binding_eV,kinetic_eV,electrons]": [[11.1, 19.7, 2, "moved to the ionisation energy"], [12.7, 22.4, 2], [12.7, 25.0, 2], [13.2, 24.0, 4], [13.9, 22.7, 4], [14.7, 19.5, 2], [15.8, 21.0, 4], [16.5, 19.0, 2], [19.3, 17.5, 2], [27.3, 11.9, 2], [30.3, 14.9, 4], [31.5, 12.1, 2]], "BEB_cross_section_Å²": {"12 eV": 0.238, "15 eV": 1.56, "20 eV": 5.23, "30 eV": 10.3, "50 eV": 14.2, "70 eV": 14.9, "100 eV": 14.3, "200 eV": 11.0, "500 eV": 6.26, "1000 eV": 3.75}, "its_peak": {"eV": 70, "Å²": 14.9}, "BEB_rate_coefficient_for_Maxwellian_electrons_m³_per_s": {"kT = 2 eV": {"value": 2.3e-16, "with_the_methods'_highest_and_lowest_ionisation_energies": [2.2e-16, 2.6e-16]}, "kT = 3 eV": {"value": 2.3e-15, "with_the_methods'_highest_and_lowest_ionisation_energies": [2.3e-15, 2.5e-15]}, "kT = 5 eV": {"value": 1.8e-14, "with_the_methods'_highest_and_lowest_ionisation_energies": [1.8e-14, 1.8e-14]}, "kT = 10 eV": {"value": 1e-13, "with_the_methods'_highest_and_lowest_ionisation_energies": [1e-13, 1e-13]}}, "on_G₀W₀'s_levels": {"G₀W₀_levels_[binding_eV,kinetic_eV,electrons,make-up]": [[10.6, 20.3, 2, "83% S 3p"], [12.0, 24.1, 4, "78% Cl 3p, 20% S 3p"], [12.4, 24.1, 4, "92% Cl 3p"], [13.1, 22.8, 4, "97% Cl 3p"], [13.9, 19.5, 2, "44% Cl 3p, 33% S 3p"], [14.9, 20.9, 4, "68% Cl 3p"], [15.6, 18.8, 2, "36% Cl 3p, 28% S 3p"], [17.9, 17.4, 2, "46% Cl 3p, 21% Si 3s"], [23.6, 12.1, 2, "64% S 3s"], [25.6, 15.0, 4, "84% Cl 3s"], [26.8, 11.9, 2, "71% Cl 3s, 20% Si 3s"]], "BEB_cross_section_Å²": {"12 eV": 0.202, "15 eV": 2.1, "20 eV": 6.29, "30 eV": 11.9, "50 eV": 16.0, "70 eV": 16.6, "100 eV": 15.8, "200 eV": 12.0, "500 eV": 6.78, "1000 eV": 4.04}, "its_peak": {"eV": 67, "Å²": 16.6}, "BEB_rate_coefficient_for_Maxwellian_electrons_m³_per_s": {"kT = 2 eV": 2.9e-16, "kT = 3 eV": 2.9e-15, "kT = 5 eV": 2.1e-14, "kT = 10 eV": 1.2e-13}, "agreement": "Its first level, at 10.62 eV, is 1% above ωB97M-V's vertical ionisation energy. Its peak is 11% above that on Hartree–Fock's levels, and its rate at kT = 3 eV is 24% above theirs."}, "in_ωB97M-V": {"dipole_moment_D": 1.02, "mean_polarisability_Å³": 12.7}, "atoms_in_ωB97X-D3(BJ)_Å": "Si 0.000 0.000 0.000; Cl 0.616 -1.775 -0.751; Cl -0.637 1.194 -1.511; Cl 1.561 0.942 0.889; S -1.535 -0.435 1.361; H -1.724 0.857 1.670", "run_times": ["ωB97X-D3(BJ) relaxations of a neutral species, with its vibrations, and its single points in four functionals and with spin–orbit coupling, and its ions at that structure, its Hartree–Fock orbitals and its dipole in small fields, in PySCF (6 atoms): 333 s on 4 vCPUs (AMD EPYC).", "ωB97X-D3(BJ) single points of a neutral and its cation, with the neutral's Hartree–Fock orbitals and G0W0 levels, in PySCF (6 atoms): 79 s on 4 vCPUs (AMD EPYC)."]}